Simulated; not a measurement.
{"formula": "Zr4MnCu3", "space_group": "P4/mmm", "property": "plasma frequency and Fermi velocity", "method": {"name": "r²SCAN", "program": "The DFT code and BoltzTraP2 26.3.1", "known_error": "In our tests on 28 metals, its plasma frequencies missed the measured ones by 13% in the median and were mostly too high, most of all in the magnets Fe and FeSn, at 1.7 and 2.6 times the measured."}, "notes": ["BoltzTraP2 interpolated the bands from 360 irreducible k-points. The sums over the Fermi surface are at 300 K, without spin–orbit coupling. The plasma frequency is Drude's, unscreened. All electrons are taken to have one mean free path λ, which isn't calculated. Correlations that make electrons heavier are left out.", "These are the figures of the magnetic order that is given, and can change much with that order.", "The remaining notes are on the crystal's structure and ground state.", "r²SCAN can give a metal moments that are too large, or that the real one lacks, and can choose the wrong order."], "structure": {"cell": {"a": 3.249, "c": 13.451}, "sites": [["Zr", "2g", 0, 0, 0.1321], ["Zr", "2g", 0, 0, 0.3777], ["Mn", "1c", 0.5, 0.5, 0], ["Cu", "1d", 0.5, 0.5, 0.5], ["Cu", "2h", 0.5, 0.5, 0.2556]], "relaxed_in": "r²SCAN", "starting_structure": "a calculated one from the Alexandria database"}, "values": {"plasma_frequency_eV": 4.02, "rms_fermi_velocity_1e5_m_per_s": 4.29, "resistivity_times_mean_free_path_1e-16_ohm_m2": 14.2, "lowest_plasma_frequency_eV": 3.08, "highest_plasma_frequency_eV": 4.41, "resistivity_times_mean_free_path_along_best_axis_1e-16_ohm_m2": 11.6, "resistivity_times_mean_free_path_along_worst_axis_1e-16_ohm_m2": 24.9, "spin_polarisation_of_current_percent": 43}, "ground_state": {"method": "r²SCAN", "program": "dft", "energy_above_hull_meV_per_atom": 60, "magnetic_order": "ferrimagnetic"}, "notes_on_the_results": {"notes": ["The plasma frequency is 4.41 eV in the ab plane and 3.08 along c, with a root mean square of 4.02.", "The resistivity times λ is 11.6 × 10⁻¹⁶ Ω m² in the ab plane and 24.9 along c, with a harmonic mean of 14.2.", "The mean plasma frequency is 3.39 eV for the majority spin and 2.15 eV for the minority spin, which add in squares. In these sums the two spins have 0.29 and 0.31 states per eV and atom, with root-mean-square velocities of 5.23 and 3.18 × 10⁵ m/s. With one relaxation time, the current's spin polarisation is 43%, in favour of the majority spin."]}, "run_times": {"this_property": ["r²SCAN single point with band energies, 5 runs (8 atoms, 676 k-points, spin-polarised): from 15 s (bands at 70 k-points) to 29 s (bands at 320 k-points) on 16 vCPUs, summing to 1.9 min.", "BoltzTraP2, band interpolation and Boltzmann transport, 3 runs (8 atoms, 14 bands): from 12 s (360 irreducible k-points) to 13 s (156 irreducible k-points) on 4 vCPUs (AMD EPYC), summing to 38 s.", "Together these used 33 vCPU-minutes."]}}